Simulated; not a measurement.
{"formula": "InGa2Al", "space_group": "Pmmm", "property": "orbital make-up of the electronic states", "method": {"name": "r²SCAN, with Löwdin's projections of the states", "program": "our DFT code", "known_error": "In our tests on 61 crystals, our DFT code and VASP agreed within 0.05 eV on a centre and 1 point on a share nine times in ten, but another choice of orbitals often changes a share by 10 to 60% of itself, and typically moves a centre by 0.1 eV, or by 0.3 for an early metal's d and 0.7 for a metal's p."}, "notes": ["Our DFT code projects the states on free atoms' orbitals, made orthogonal by Löwdin's method, and our own script averages over energy, so counts and shares are approximate.", "A shell's centre is the mean energy of the middle 80% of its filled states, over all its element's atoms, and its marks are the means around their 10% and 90% points. Its count includes its share of the bonds, so a formally empty shell has one too.", "Energies are from the Fermi level, and states are counted down to −17 eV. A shell may have gaps between its marks, so its centre is a mean and needn't be a level. Weight in a distant band can pull a mark far out, and the centre too.", "Densities of states are of both spins, and are converged to about 5%, except beside narrow peaks and in dips. Those at the Fermi level are averaged over about 0.1 eV, so beside a steep edge they take in its tail.", "The rest of the states lies in shells that aren't named, such as most elements' outer s, or in no orbital, as between the atoms.", "These states are calculated without spin–orbit coupling, which would split In 5p."], "values": {"filled_shells": {"In 5s": {"electrons_per_atom": 1.1, "centre_eV": -5.06, "lower_mark_eV": -8.9, "upper_mark_eV": -1.3}, "In 5p": {"electrons_per_atom": 1.8, "centre_eV": -3.58, "lower_mark_eV": -8.4, "upper_mark_eV": -0.5}, "Ga 4s": {"electrons_per_atom": 1.2, "centre_eV": -5.42, "lower_mark_eV": -9.7, "upper_mark_eV": -1.1}, "Ga 4p": {"electrons_per_atom": 1.9, "centre_eV": -3.89, "lower_mark_eV": -8.7, "upper_mark_eV": -0.7}, "Al 3p": {"electrons_per_atom": 1.9, "centre_eV": -4.96, "lower_mark_eV": -9.5, "upper_mark_eV": -1.0}}, "states_at_the_fermi_level_per_eV_per_atom": 0.38, "mean_states_per_eV_per_atom_in_ranges_from_the_fermi_level": {"−1.5 to 0 eV": 0.38, "−0.3 to 0 eV": 0.41, "0 to 0.3 eV": 0.38, "0 to 1.5 eV": 0.38}, "shares_at_the_fermi_level_percent": {"Ga 4p": 37, "In 5p": 22, "Ga 4s": 13, "Al 3p": 11, "In 5s": 6, "the rest": 11}, "states_at_the_fermi_level_per_eV_per_atom_of_its_element": {"In 5s": 0.086, "In 5p": 0.34, "Ga 4s": 0.097, "Ga 4p": 0.29, "Al 3p": 0.17}}, "structure": {"cell": {"a": 2.92, "b": 3.115, "c": 8.682}, "sites": [["In", "1a", 0, 0, 0], ["Ga", "2r", 0, 0.5, 0.2913], ["Al", "1d", 0.5, 0, 0.5]], "relaxed_in": "r²SCAN", "starting_structure": "a calculated one from the Alexandria database"}, "ground_state": {"method": "r²SCAN", "program": "our DFT code", "energy_above_hull_meV_per_atom": 79, "magnetic_order": "none"}, "notes_on_the_results": {"notes": ["Within 1.5 eV of the Fermi level the density of states, per eV and atom and averaged over about 0.1 eV, is highest (0.41) at −0.15 eV. Within 1.5 eV of the Fermi level it is lowest (0.34) at −1.20 eV."]}, "run_times": {"this_property": ["Our DFT code, r²SCAN single point with density of states (4 atoms, 528 k-points, 3,696-point k-mesh for the density of states): 30 s on 4 vCPUs (AMD EPYC)."]}}